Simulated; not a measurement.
{"formula": "NiPdSi2", "space_group": "P2_1/m", "property": "thermal expansion", "method": {"name": "the quasi-harmonic approximation to first order (Grüneisen's relation), by finite displacements in r²SCAN", "program": "The DFT code for the forces and stresses, with our own scripts for the phonons and their sums", "known_error": "In our test of r²SCAN on 24 metals, mostly elements, which left out unsettled results, the mean coefficient near 300 K was typically 10% from the measured one, and nine in ten were within 27%."}, "notes": ["Wavevectors q are in the reciprocal axes of the conventional cell."], "caution": "The crystal's structure or ground state is in some doubt; see the notes after the results.", "values": {"mean_linear_expansion_at_300_K_1e-6_per_K": null}, "structure": {"cell": {"a": 5.359, "b": 3.41, "c": 5.86, "beta": 90.45}, "sites": [["Ni", "2e", 0.0071, 0.25, 0.3098], ["Pd", "2e", 0.5031, 0.25, 0.1958], ["Si", "2e", 0.1587, 0.25, 0.9208], ["Si", "2e", 0.704, 0.25, 0.578]], "relaxed_in": "r²SCAN", "starting_structure": "an ordered model of a disordered alloy, made by putting other elements into a structure from the Materials Project or the Crystallography Open Database and relaxing it with the learned potential PET-OMat"}, "ground_state": {"method": "r²SCAN", "program": "dft", "energy_above_hull_meV_per_atom": 38, "magnetic_order": "none"}, "notes_on_the_results": {"notes": ["The expansion isn't settled, since its modes vary too much over the zone: a set of wavevectors and a finer one give mean linear coefficients of 9.9 and 10.0 × 10⁻⁶/K, and differ by up to 2.6 in one direction. The numbers that follow may be far off, and aren't counted as results. The phonons are frozen waves at 6 special wavevectors, in supercells of up to 32 atoms, with the crystal pulled and pushed by up to 0.8%. As a check, another set that samples the zone more coarsely (6 special wavevectors, in supercells of up to 32 atoms) gives a mean coefficient of 9.9 × 10⁻⁶/K and a mean Grüneisen parameter of 1.80. In one direction the two sets' coefficients differ by up to 2.6 × 10⁻⁶/K. Both sets were chosen by the learned potentials PET-OMAD and PET-MAD, which give 25.4 and 9.8 × 10⁻⁶/K for the mean coefficient, on structures that the potentials relaxed and DFT didn't.", "At 300 K the mean linear coefficient is 10.0 × 10⁻⁶/K: 11.3 along a, −1.0 along b and 19.5 along c. The mean coefficient is 5.1 at 100 K, 8.7 at 200 K, 10.5 at 400 K, 10.7 at 500 K and 11.0 at 700 K. By 1000 K its length in one direction has changed by over 1.7%, beyond which this first-order theory isn't trusted. At face value, and if the crystal stays solid, it gives 11.2 at 1000 K, 11.3 at 1300 K and an average of 10.8 from 300 to 1000 K, which isn't counted as a result. The modes and the stiffness are kept as at 0 K, so above 300 K a real crystal's coefficient usually rises further than these do.", "At 300 K the coefficient is the mean Grüneisen parameter, 1.80, times the heat capacity, 2.78 J/(K cm³), over three times the bulk modulus, 167.6 GPa by Reuss's bound, all at the volume that zero-point motion gives at 0 K. The first two multiply to the thermal pressure coefficient, by which the pressure rises at fixed volume: 5.00 MPa/K. The full quasi-harmonic approximation, which lets the crystal soften as it swells, gives 10.5 × 10⁻⁶/K, which is no surer. Here the full approximation takes each frequency as a straight line in the strain. In our test on seven cubic crystals, a fifth to a third of its rise over the first-order value came from that simplification.", "The lower half of the modes, at 145 cm⁻¹ on average and with 46% of their kinetic energy on Pd, have a Grüneisen parameter of 1.70, and add 5.0 × 10⁻⁶/K to the mean coefficient. For the upper half (313 cm⁻¹, 85% on Si) those are 1.93 and 4.9. In the coarser set of wavevectors the parameters differ from these by up to 0.01, and the frequencies by up to 1%. The electrons add 0.1 × 10⁻⁶/K to the mean coefficient. No mode at these wavevectors has a negative Grüneisen parameter.", "In so low a symmetry the expansion's principal directions needn't be the cell's axes. The three principal coefficients are −1.0, 11.3 and 19.5 × 10⁻⁶/K at 300 K. The lowest lies at 90° to a, 0° to b and 90° to c, and the highest at 90° to a, 90° to b and 1° to c. At that rate β changes by −0.01° for each 1000 K.", "Zero-point motion changes the static crystal's volume by +0.56%, and warming to 300 K by a further +0.56%, which makes 13.54 Å³ per atom. That takes the bulk modulus from the static crystal's 171.6 GPa to 163.5. The heat capacity at 300 K is 22.5 J/(K·mol of atoms) at constant volume, and 22.9 at constant pressure. Of each, 0.2 is the electrons'.", "The calculated modes' frequencies follow, in cm⁻¹ at the volume of 0 K, with each one's Grüneisen parameter under an even pressure in brackets. At q = (0, 0, 1/4), which stands for 12.5% of the zone: 47 (1.46), 56 (1.38), 80 (2.00), 116 (1.77), 127 (2.70), 134 (1.73), 147 (3.05), 151 (1.89), 178 (2.01), 197 (1.94), 201 (1.65), 222 (1.37), 251 (2.04), 273 (1.86), 276 (2.10), 281 (2.25), 291 (2.16), 296 (1.92), 298 (2.12), 313 (2.32), 342 (1.76), 343 (1.66), 376 (1.57), 403 (1.53). At q = (1/2, 0, −1/4), which stands for 12.5% of the zone: 94 (1.89), 104 (2.93), 105 (1.45), 110 (1.68), 132 (1.43), 134 (2.21), 148 (2.39), 151 (1.58), 158 (2.04), 192 (1.85), 192 (2.12), 208 (2.00), 256 (2.08), 269 (2.26), 270 (1.97), 283 (2.05), 289 (1.96), 294 (1.99), 295 (2.07), 317 (2.25), 334 (1.82), 346 (1.63), 379 (1.53), 396 (1.57). At q = (0, 1/4, 1/4), which stands for 25.0% of the zone: 67 (0.22), 92 (1.67), 111 (1.29), 123 (2.02), 126 (1.89), 136 (1.92), 148 (2.21), 159 (2.05), 175 (2.09), 193 (1.72), 204 (1.50), 216 (1.23), 238 (1.87), 259 (2.06), 267 (2.20), 281 (2.28), 302 (1.85), 312 (2.04), 325 (2.03), 336 (2.05), 345 (1.72), 350 (1.75), 369 (1.64), 386 (1.53). At q = (1/2, 1/4, −1/4), which stands for 25.0% of the zone: 88 (1.02), 99 (1.31), 113 (1.64), 120 (1.33), 128 (2.05), 137 (1.54), 145 (1.57), 156 (2.07), 163 (2.33), 189 (2.01), 191 (1.81), 201 (1.99), 237 (1.92), 252 (2.03), 267 (2.06), 274 (2.34), 305 (1.83), 316 (2.08), 322 (1.93), 339 (2.08), 343 (1.87), 349 (1.67), 370 (1.58), 387 (1.60). At q = (0, 1/2, 1/4), which stands for 12.5% of the zone: 2 × 101 (1.22), 2 × 114 (1.15), 2 × 137 (1.98), 2 × 171 (1.94), 2 × 178 (1.70), 2 × 210 (1.23), 2 × 244 (1.91), 2 × 267 (2.30), 2 × 315 (1.97), 2 × 344 (1.97), 2 × 358 (1.77), 2 × 373 (1.60). At q = (1/2, 1/2, −1/4), which stands for 12.5% of the zone: 2 × 103 (0.84), 2 × 119 (1.06), 2 × 144 (1.67), 2 × 158 (2.00), 2 × 174 (1.81), 2 × 190 (1.56), 2 × 231 (2.02), 2 × 263 (2.34), 2 × 320 (1.85), 2 × 343 (1.81), 2 × 355 (1.92), 2 × 367 (1.72).", "In DFT the crystal has no imaginary mode at the wavevectors that were calculated for these numbers, near the volume that zero-point motion gives it. The electrons are smeared by 0.25 eV, which can hide an instability that comes from states near the Fermi level. The crystal is stable throughout the zone in the learned potentials PET-OMAD, PET-MAD and PET-OMat, on structures that the potentials relaxed and DFT didn't. In a metal the axes are much less sure than their mean. Left out are defects, melting and other changes of phase, and any anharmonicity beyond the modes' shift with strain.", "A separate calculation of its harmonic spectrum, by frozen waves, found no imaginary mode at its own wavevectors.", "The remaining notes are on the crystal's structure and ground state.", "Another structure of this formula, one from the Materials Project in space group Pmc2_1, lies 9 meV per atom below the crystal."]}, "run_times": {"this_property": ["The learned potential PET-OMAD, relaxation, and quasi-harmonic phonons in supercells (8-atom unit cell): 2.8 min on 4 vCPUs (AMD EPYC).", "The learned potential PET-MAD, relaxation, and quasi-harmonic phonons in supercells (8-atom unit cell): 4.4 min on 4 vCPUs (AMD EPYC).", "The learned potential PET-OMat, relaxation, and quasi-harmonic phonons in supercells (8-atom unit cell): 2.8 min on 4 vCPUs (AMD EPYC).", "r²SCAN single point, 784 runs: from 10 s (8 atoms, 800 k-points, 532 eV cutoff) to 1.8 min (32 atoms, 80 k-points, 532 eV cutoff) on 16 vCPUs, summing to 7.4 h.", "Together these used 120 vCPU-hours."]}}